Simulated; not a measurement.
{"formula": "Np2O2BrCl", "space_group": "P4mm", "property": "magnetic ground state among collinear orders", "method": {"name": "r²SCAN+U (U = 1 eV on Np)", "program": "dft", "known_error": "Our tests don't give its error for the magnetic order of a compound of Np or Pu, and it can choose the wrong order, or give one to a crystal that really has none."}, "notes": ["The moments are spins alone, and a site's is that within a sphere whose radius is about 0.4 of its atom's shortest bond.", "A label such as Np1 counts that element's sites, in the structure's order.", "The values with spin–orbit coupling rest on a further run, with no atom moved and the spins started along c. All the others leave it out. A small change in an actinide's spin doesn't show that the coupling matters little.", "The moments on neptunium are the spins alone, without the orbital moment, which opposes the spin and is usually as large or larger. The real moments on neptunium, and their order, may be quite different, or they may vanish."], "caution": "Some of these results are doubtful; see the notes after them.", "structure": {"cell": {"a": 4.046, "c": 7.242}, "sites": [["Np", "1a", 0, 0, 0], ["Np", "1b", 0.5, 0.5, 0.3389], ["O", "2c", 0.5, 0, 0.1714], ["Br", "1a", 0, 0, 0.5453], ["Cl", "1b", 0.5, 0.5, 0.8213]], "relaxed_in": "r²SCAN+U (U = 1 eV on Np)", "starting_structure": "a calculated one from the Open Quantum Materials Database"}, "values": {"magnetic_order": "ferromagnetic", "kind_of_order_is_decided_in_this_method": false, "net_moment_μB_per_formula_unit": 8.0, "magnetisation_T": 0.79, "site_moments_μB": {"Np1": 3.41, "Np2": 3.39}, "with_spin_orbit": {"sizes_of_spin_moments_μB": {"Np": 3.27}, "net_spin_moment_μB_per_formula_unit": 7.76}, "without_it_on_the_same_k_points": {"sizes_of_spin_moments_μB": {"Np": 3.4}, "net_spin_moment_μB_per_formula_unit": 8.0}, "list_of_orders": [{"order": "parallel spins", "energy_meV_per_magnetic_atom": 0}, {"order": "spins opposed in all of the Np1–Np2 pairs at 3.77 Å, none at 5.58 Å, none of the Np1–Np1 pairs at 5.72 Å and all at 7.24 Å", "energy_meV_per_magnetic_atom": 0.5}, {"order": "spins opposed in none of the Np1–Np2 pairs at 3.77 Å, all at 5.58 Å, none of the Np1–Np1 pairs at 5.72 Å and all at 7.24 Å", "energy_meV_per_magnetic_atom": 1.1}]}, "ground_state": {"method": "r²SCAN+U", "program": "dft", "energy_above_hull_meV_per_atom": 5}, "notes_on_the_results": {"notes": ["By their coarse meshes of k-points, the list's energies can be several meV off.", "The magnetic order is undecided, since the lowest states are too close to rank with confidence. One of them has opposed spins and no net moment, and the values are for another.", "This is the lowest state found from 13 collinear starts. The list's distances and energies, per Np, are from rougher runs with fewer k-points, on the structure relaxed from parallel spins. With the two compared states relaxed and with the full k-points, the best other state lies 0.5 meV per Np higher. The gap depends on the order: in r²SCAN+U and on the same k-points, another state, with opposed spins and no net moment, has a gap that is 0.36 eV wider. The list leaves out further states, from +1.5 up.", "An order of the f orbitals shifts atoms by up to 0.03 Å, which is averaged out in the structure that is given. Before that averaging, Np1 has 4 O (1 at 2.33, 2 at 2.38 and 1 at 2.42 Å); Np2 has 4 O (1 at 2.31, 2 at 2.36 and 1 at 2.40 Å).", "The electrons with a U may settle in several states, and this is the lowest that a search found in this cell. The orbitals with a U have less symmetry than the starting structure, and the atoms were free to follow."]}}